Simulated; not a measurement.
{"formula": "CePu2Br6", "space_group": "C2/m", "property": "a calculation that gave no result", "of": {"calculation": "the spins' linear response", "settings": {"transition": "Curie", "functional": "r2SCAN"}}, "method": {"name": "the spins' linear response, for the crystal as relaxed in r²SCAN+rVV10", "program": "dft"}, "notes": ["The remaining notes are on the crystal's structure and ground state.", "r²SCAN leaves the 4f electron of trivalent Ce at the Fermi level, which can make an insulator a metal. A partly filled 4f shell has several states in r²SCAN, and a calculation can end in one that is up to 0.1 eV per atom above the lowest.", "A partly filled 5f shell has several states in r²SCAN, and a calculation can end in one that is up to 0.1 eV per atom above the lowest, with another gap and another ranking of the magnetic orders. In our tests, r²SCAN's volumes for metals with moments on plutonium ran from 6% too small to 10% too large.", "The ground state's moments on plutonium are the spins alone, without the orbital moments that spin–orbit coupling brings. The real moments on plutonium, and their order, may be quite different, and in many such metals they vanish.", "Spin–orbit coupling, which is left out, splits the 5f bands of plutonium, and DFT can miss strong correlation in them, so the real states at the Fermi level may be quite different.", "Without a U, r²SCAN+rVV10 can turn an insulating oxide or halide with moments into a metal.", "r²SCAN+rVV10 can give a metal moments that are too large, or that the real one lacks, and can choose the wrong order."], "caution": "The crystal's structure or ground state is in some doubt; see the notes after the results.", "structure": {"cell": {"a": 18.191, "b": 3.909, "c": 8.369, "beta": 102.4}, "sites": [["Ce", "2a", 0, 0, 0], ["Pu", "4i", 0.3194, 0, 0.6367], ["Br", "4i", 0.1686, 0, 0.0837], ["Br", "4i", 0.1553, 0, 0.6139], ["Br", "4i", 0.5096, 0, 0.2762]], "relaxed_in": "r²SCAN+rVV10", "starting_structure": "a calculated one from the Alexandria database"}, "ground_state": {"method": "r²SCAN+rVV10", "program": "dft", "energy_above_hull_meV_per_atom": 59, "magnetic_order": "ferromagnetic", "kind_of_order_is_decided_in_this_method": false}, "notes_on_the_results": {"notes": ["The calculation in r²SCAN gave no ordering temperature. The response couldn't be completed, as happens where a moment dies on the finer mesh or the state is unstable, so there are no values.", "The remaining notes are on the crystal's structure and ground state.", "The crystal's relaxation moved far from the starting structure.", "The magnetic order is undecided, since the states that were compared may fill their orbitals differently.", "An earlier run with moments ended about 17 meV per atom below the ground state that is given, in a state of the electrons that the final runs didn't find again. So the crystal's energy is probably too high by about that, and the differences between its magnetic orders are in doubt."]}, "run_times": {"this_calculation": ["r²SCAN single point (9 atoms, 60 k-points, spin-polarised, light settings): 2.4 min on 4 vCPUs (Intel Xeon).", "r²SCAN single point with exchange couplings, stopped by an error (9 atoms, 405 k-points, spin-polarised): 11 min on 16 vCPUs (Intel Xeon).", "Together these used 3.2 vCPU-hours."]}}